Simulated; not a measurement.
{"formula": "Sr2Pb2GdCu3O8", "space_group": "P4/mmm", "property": "effective masses", "method": {"name": "r²SCAN without spin–orbit coupling or phonons, as the bare bands' conductivity masses, averaged over each edge's carriers at 300 K", "program": "The DFT code and BoltzTraP2 26.3.1", "known_error": "We have no test on magnets, whose masses depend strongly on the functional."}, "notes": ["A carrier's mass is the harmonic mean over directions.", "The distance to the next band is the least at one k-point, among the states within 0.1 eV of the edge.", "The moments are held in their order, which a real crystal may have lost at 300 K. Another order, even of nearly the same energy, can halve or double a heavy mass.", "Values are capped at 50 mₑ. A heavier mass is only rough, and the interpolation's noise can make it far too light.", "The remaining notes are on the crystal's structure and ground state.", "r²SCAN binds monovalent Cu in oxides too weakly against divalent Cu and the metal, by about 0.1 eV for each Cu atom in our test against measurement. So it makes Cu₂O unstable against CuO and Cu, though the real one is stable.", "With spin–orbit coupling a gap in r²SCAN is usually too narrow, so it needn't be nearer the real one than the gap without.", "r²SCAN can choose the wrong magnetic order, or give one to a crystal that really has none."], "caution": "Some of these results are doubtful; see the notes after them.", "structure": {"cell": {"a": 3.816, "c": 15.814}, "sites": [["Sr", "2g", 0, 0, 0.2211], ["Pb", "2h", 0.5, 0.5, 0.3873], ["Gd", "1a", 0, 0, 0], ["Cu", "1b", 0, 0, 0.5], ["Cu", "2h", 0.5, 0.5, 0.1053], ["O", "2g", 0, 0, 0.3836], ["O", "2h", 0.5, 0.5, 0.2511], ["O", "4i", 0, 0.5, 0.0944]], "relaxed_in": "r²SCAN", "starting_structure": "a calculated one from the Materials Project"}, "values": {"electron_mass_mₑ": 0.93, "electron_masses_by_direction_mₑ": {"in the ab plane": 0.69, "along c": 2.8}, "electron_density_of_states_mass_mₑ": 1.5, "effective_density_of_conduction_states_at_300_K_per_cm3": 4.5e+19, "distance_to_the_next_conduction_band_of_its_spin_eV": 0.0, "hole_mass_mₑ": 0.61, "hole_masses_by_direction_mₑ": {"in the ab plane": 0.41, "along c": "over 50"}, "hole_density_of_states_mass_mₑ": 2.7, "effective_density_of_valence_states_at_300_K_per_cm3": 1.1e+20, "distance_to_the_next_valence_band_of_its_spin_eV": 0.0}, "ground_state": {"method": "r²SCAN", "program": "dft", "energy_above_hull_meV_per_atom": 11, "magnetic_order": "antiferromagnetic"}, "notes_on_the_results": {"notes": ["Spin–orbit coupling, which is left out, takes much of r²SCAN's gap, so the real masses may be far from these, and even several times lighter.", "Two bands of one spin meet at the conduction bottom.", "Holes: 0.41 mₑ in the ab plane and 2000 along c, with a harmonic mean of 0.61. Their density-of-states mass, with all bands and valleys, is 2.70 mₑ. Two bands of one spin meet at the edge.", "HSE06 puts a band edge in another valley, so the masses may differ from these.", "The gap of these bands, 0.48 eV, is well under HSE06's, 2.24, but HSE06 can overstate the gaps of such compounds, so either may be the nearer.", "The magnetic cell is twice as large as the crystal's primitive cell. That folds the bands, so the next band can be the same one, brought from another wavevector.", "The remaining notes are on the crystal's structure and ground state.", "Without a U, the gap in r²SCAN of a compound with moments on an open d shell can be several times too narrow."]}, "run_times": {"this_property": ["r²SCAN single point with band energies, 9 runs (32 atoms, 100 k-points, spin-polarised): from 49 s (bands at 1 k-point) to 3.8 min (bands at 160 k-points) on 16 vCPUs (AMD EPYC), summing to 24 min.", "BoltzTraP2, band interpolation and Boltzmann transport (32 atoms, 12 bands, 498 irreducible k-points): 11 s on 4 vCPUs (AMD EPYC).", "Together these used 6.3 vCPU-hours."]}}